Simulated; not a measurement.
{"reaction": "BMe3(PMe3) → BMe3 + PMe3", "what": "Loss of PMe3 from trimethyl(trimethylphosphine)boron as a neutral molecule, in the gas", "ligands": {"Me": "methyl", "PMe3": "trimethylphosphine"}, "about": "Each species is calculated as one uncharged molecule in vacuum, in its lowest form found, whatever its form in a real solid, liquid or vapour. Molecules are chosen to fill series, and some have never been made.", "series": ["Loss of PMe3 from MMe3(PMe3) as a neutral molecule, in the gas", "Loss of L from BMe3L as a neutral molecule, in the gas", "Loss of PMe3 from B(PMe3)Z3 as a neutral molecule, in the gas"], "method": {"program": "Our DFT code, in Gaussian basis sets, with all electrons and scalar relativity (X2C).", "structures": "Shapes, conformers and spins were searched with the learned potential OrbMol-v2. The lowest few of each spin were then relaxed in PBE0-D3(BJ), which also gave the harmonic vibrations. That used x2c-TZVPPall on C and H, and the energies' basis on other atoms.", "energies": "Single points on those structures, each with a search for lower electronic states, in x2c-TZVPPall (quadruple zeta from K on) with added diffuse functions, and with no counterpoise correction. Open shells are unrestricted, and so is a singlet where that lowers it. Each species has the spin that is lowest in ωB97M-V, which is the main method. ωB97M(2) is a double hybrid.", "CCSD(T)": "On restricted Hartree–Fock orbitals, in x2c-TZVPPall, plus MP2's change on going to x2c-QZVPPall with added diffuse functions. Hf to Hg instead have cc-pwCVTZ-PP and cc-pwCVQZ-PP, with core potentials. The valence is correlated, with any shells just under it, and the rest is frozen. It isn't extrapolated to a complete basis.", "ωB97M-V in PySCF": "A repeat in a second code, PySCF, on the same structures, in def2-TZVPPD, which has core potentials beyond Kr and otherwise no relativity.", "thermal_terms": "An ideal gas at 1 bar, of rigid rotors with PBE0-D3(BJ)'s unscaled harmonic vibrations. The entropy of modes under about 100 cm⁻¹ is damped by Grimme's formula. Only one conformer counts, so entropies and free energies of floppy molecules are rough. All the methods share these terms, and the spin–orbit shift.", "charges_and_bond_orders": "Intrinsic charges and spin populations come from our DFT code's own form of intrinsic atomic orbitals, and bond orders are Wiberg–Mayer indices in similar orbitals.", "spin_orbit_coupling": "Only degenerate radicals' first-order lowering is counted, from their PBE0 orbitals, or for a free atom from our DFT code's built-in PBE atom."}, "check_against_measurements": "On 25 measured binding enthalpies of neutral ligands (mostly CO on transition metals, and amines and ethers on group 13), ωB97M-V is off by a mean of 13 kJ/mol (12%), and misses the marks that were set beforehand. Its changes between like molecules are 52% off, and 23 of the 27 clear ones have the right sign. The other methods' mean errors are PBE0-D3(BJ) 14% (a miss), r²SCAN-D4 17% (a miss), ωB97M(2) 27% (a miss), CCSD(T) 9.9% on 18. CCSD(T)'s leaves out 2 cases with a free Cu atom or opposed spins, withheld by a rule made after this check showed that such values can be far off.", "check_of_the_search": "Of 139 random reactions that were searched again, with 2.5 times the effort and other random starts, 0 of 263 species and 2 of 32 saddles came out over 4 kJ/mol lower. The largest fall in a barrier was 41 kJ/mol (13%). The reaction enthalpies moved by a mean of 0.1 kJ/mol (0.04%). That leaves out 1 whose repeat hadn't ended.", "products_less_reactants": {"enthalpy_at_298_K_kJ_per_mol": {"ωB97M-V": 68.1, "PBE0-D3(BJ)": 84.4, "r²SCAN-D4": 76.3, "ωB97M(2)": 71.8, "CCSD(T)": 72.7, "ωB97M-V in PySCF": 68.1}, "agreement": "The 6 values agree on its sign. They span 16 kJ/mol, or 24% of ωB97M-V's.", "its_parts_kJ_per_mol": {"ωB97M-V electronic energy": 76.6, "spin–orbit shift": 0.0, "PBE0-D3(BJ) zero-point energy": -11.3, "heating to 298 K": 2.8}, "PBE0-D3(BJ)_entropy_at_298_K_J_per_mol_K": 187, "ωB97M-V_Gibbs_energy_at_1_bar_kJ_per_mol": {"298 K": 12, "500 K": -24, "700 K": -59}, "D3(BJ)_dispersion's_part_of_PBE0's_value_kJ_per_mol": 24.3}, "the_broken_bond_in_PBE0-D3(BJ)": {"ligand": "PMe3", "distances_Å": {"B–P": 1.961}, "bond_order": 0.84, "relaxed_force_constant_N_per_m": 147, "ligand's_intrinsic_charge_e": 0.65, "ligand's_Bader_charge_e": 0.15, "electronic_energy_to_part_the_unrelaxed_fragments_kJ_per_mol": 183, "their_relaxation_afterwards_kJ_per_mol": {"the rest": -80, "the ligand": -11}}, "ceilings_on_the_rate": {"method": "A rough ceiling, as no path was searched: the equilibrium constant, times the rate at which the two products would rejoin if every collision of hard spheres 5 Å across did so, and at most kT/h. A barrier to rejoining, a change of spin or the need to line up makes the real rate lower, perhaps by powers of ten. It's the forward rate alone, in the high-pressure limit, so a small molecule at a reactor's pressure can be far slower, and a surface far faster. The rates aren't checked against measurements, and an error of 10 kJ/mol changes one 8-fold at 300 °C. The methods share their entropies, whose error can be tenfold too, and isn't in the spread.", "200 °C": {"log10_of_the_rate_per_s": {"ωB97M-V": 12.0, "PBE0-D3(BJ)": 10.2, "r²SCAN-D4": 11.1, "ωB97M(2)": 11.6, "CCSD(T)": 11.5}, "spread_across_methods_in_powers_of_ten": 1.8, "in_ωB97M-V": {"set_by": "the products' parting", "ΔH_kJ_per_mol": 66, "log10_of_the_prefactor_of_exp(−ΔH/RT)_per_s": 19.3}}, "300 °C": {"log10_of_the_rate_per_s": {"ωB97M-V": 13.1, "PBE0-D3(BJ)": 11.7, "r²SCAN-D4": 12.4, "ωB97M(2)": 12.8, "CCSD(T)": 12.8}, "spread_across_methods_in_powers_of_ten": 1.4, "at the cap that kT/h sets": ["ωB97M-V"]}, "400 °C": {"log10_of_the_rate_per_s": {"ωB97M-V": 13.1, "PBE0-D3(BJ)": 12.7, "r²SCAN-D4": 13.1, "ωB97M(2)": 13.1, "CCSD(T)": 13.1}, "spread_across_methods_in_powers_of_ten": 0.4, "at the cap that kT/h sets": ["ωB97M-V", "r²SCAN-D4", "ωB97M(2)", "CCSD(T)"]}}, "species": [{"species": "BMe3(PMe3)", "name": "trimethyl(trimethylphosphine)boron", "formula": "C6H18BP", "spin": "singlet", "starts_relaxed": {"by the learned potential": 40, "by DFT, until clearly higher": 1}, "in_PBE0-D3(BJ)": {"bonds_to_the_centre": [{"ligand": "Me", "count": 3, "distances_Å": {"B–C": 1.625}, "bond_order": 0.95, "relaxed_force_constant_N_per_m": 293, "ligand's_intrinsic_charge_e": -0.2}, {"ligand": "PMe3", "count": 1, "distances_Å": {"B–P": 1.961}, "bond_order": 0.84, "relaxed_force_constant_N_per_m": 147, "ligand's_intrinsic_charge_e": 0.65}], "angles_degrees": {"C–B–C": [113], "C–B–P": [106]}, "centre's_charge_e": {"intrinsic": -0.06, "Bader": 1.8}, "dipole_moment_D": 4.91, "highest_filled_level_eV": -7.11, "orbital_gap_eV": 6.67, "zero_point_energy_kJ_per_mol": 602.1, "entropy_at_298_K_J_per_mol_K": 450, "strongest_harmonic_infrared_bands_[cm⁻¹,km/mol]": [[960, 223], [1091, 30], [1310, 84], [3006, 116], [3074, 258]], "atoms_Å": "B 0.000 0.000 0.000; C -0.079 1.511 0.594; H 0.744 1.771 1.270; H -0.134 2.293 -0.172; H -0.997 1.600 1.186; C -1.200 -0.327 -1.046; H -1.146 -1.326 -1.493; H -2.150 -0.290 -0.501; H -1.292 0.395 -1.865; C 0.145 -1.126 1.163; H 0.974 -0.951 1.857; H 0.242 -2.151 0.787; H -0.767 -1.112 1.771; C 1.733 1.097 -2.414; P 1.660 -0.084 -1.041; C 3.157 0.251 -0.076; C 1.969 -1.695 -1.812; H 1.631 2.108 -2.019; H 2.671 1.016 -2.965; H 0.898 0.908 -3.090; H 3.082 1.246 0.363; H 4.055 0.194 -0.693; H 3.227 -0.475 0.734; H 2.017 -2.457 -1.035; H 2.900 -1.697 -2.380; H 1.139 -1.936 -2.477"}}, {"species": "BMe3", "name": "trimethylborane", "formula": "C3H9B", "spin": "singlet", "starts_relaxed": {"by the learned potential": 16, "by DFT, until clearly higher": 1}, "in_PBE0-D3(BJ)": {"bonds_to_the_centre": [{"ligand": "Me", "count": 3, "distances_Å": {"B–C": 1.568}, "bond_order": 1.03, "relaxed_force_constant_N_per_m": 368, "ligand's_intrinsic_charge_e": -0.14}], "angles_degrees": {"C–B–C": [120]}, "centre's_charge_e": {"intrinsic": 0.41, "Bader": 2.01}, "dipole_moment_D": 0.0, "highest_filled_level_eV": -8.5, "orbital_gap_eV": 8.29, "zero_point_energy_kJ_per_mol": 295.4, "entropy_at_298_K_J_per_mol_K": 322, "strongest_harmonic_infrared_bands_[cm⁻¹,km/mol]": [[985, 27], [1180, 108], [1324, 262], [3081, 29], [3124, 89]], "atoms_Å": "B 0.000 0.000 0.000; C 1.081 -0.205 -1.118; H 1.787 0.635 -1.079; H 0.628 -0.141 -2.113; H 1.655 -1.131 -1.052; C -0.105 -1.022 1.185; H 0.853 -1.059 1.718; H -0.892 -0.817 1.913; H -0.245 -2.036 0.796; C -0.974 1.227 -0.068; H -1.012 1.754 0.891; H -1.993 0.848 -0.220; H -0.764 1.949 -0.860"}}, {"species": "PMe3", "name": "trimethylphosphine", "formula": "C3H9P", "smiles": "CP(C)C", "spin": "singlet"}], "run_times": ["search over shapes, conformers and spins, with the learned potential OrbMol-v2, 3 runs (13 to 26 atoms): 17 to 94 s each on 4 vCPUs (AMD EPYC).", "PBE0-D3(BJ) relaxations and vibrations, in our DFT code (26 atoms): 141 s on 8 vCPUs (Intel Xeon).", "single points in four functionals, with PBE0's charges and bond orders, in our DFT code (26 atoms): 140 s on 8 vCPUs (AMD EPYC).", "PBE0-D3(BJ) relaxations and vibrations, in our DFT code, 2 runs (13 atoms): 20 to 23 s each on 4 vCPUs (AMD EPYC).", "single points in four functionals, with PBE0's charges and bond orders, in our DFT code, 2 runs (13 atoms): 42 to 56 s each on 4 vCPUs (AMD EPYC).", "CCSD(T) in a triple-zeta basis, and MP2 in a quadruple-zeta one, in our DFT code (26 atoms): 485 s on 32 vCPUs (Intel Xeon).", "CCSD(T) in a triple-zeta basis, and MP2 in a quadruple-zeta one, in our DFT code (13 atoms): 21 s on 8 vCPUs (AMD EPYC).", "CCSD(T) in a triple-zeta basis, and MP2 in a quadruple-zeta one, in our DFT code (13 atoms): 18 s on 16 vCPUs (AMD EPYC).", "PBE0-D3(BJ) single points of the two unrelaxed fragments, in our DFT code (13 atoms): 8 s on 8 vCPUs (AMD EPYC)."]}